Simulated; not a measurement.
{"formula": "ZrPd6Sb", "space_group": "P4/mmm", "property": "optical response and colour of a metal", "method": {"name": "r²SCAN", "program": "dft", "known_error": "In our tests on 21 metals, its reflectance near 633 nm missed the measured one by 4 percentage points in the median, but by 19 to 28 in copper, TiN and AuAl₂, and in an earlier test by 38 in VN."}, "notes": ["The spectrum is that of independent particles, without local fields or spin–orbit coupling. The free electrons' damping isn't calculated, but taken as 0.1 eV. The transitions between bands are smeared by 0.1 eV, and their lifetimes, which would smooth peaks and dips, are left out.", "A reflectance is a flat surface's at normal incidence, and the colour is that of its mirror reflection in daylight. They and ε are means over polarisations. The film is free-standing and has that mean ε, and the sunlight is AM1.5G. The sphere is far smaller than the wavelength, and a value for a range is a mean over photon energy. The dip is the lowest clear local minimum from 390 to 750 nm, and its place is only rough.", "The lowest plasmon is taken as the first energy at which ε₁ rises through zero with an ε₂ under 2, or under 5 if that zero is sharp."], "values": {"unscreened_plasma_energy_of_free_electrons_eV": 3.39, "least_unscreened_plasma_energy_over_polarisations_eV": 2.96, "polarisation_of_plasmon_and_onset": "across c", "lowest_plasmon_eV": null, "interband_onset_eV": null, "reflectance_percent": {"450 nm": 59, "550 nm": 58, "633 nm": 54, "650 nm": 54}, "permittivity_at_633_nm": {"ε1": 8.4, "ε2": 27}, "dip_in_reflectance": {"wavelength_nm": 660, "reflectance_percent": 54}, "interband_ε2": {"0.5 eV": 25, "0.75 eV": 27, "1 eV": 30, "1.25 eV": 34, "1.5 eV": 32, "2 eV": 27, "3 eV": 17, "5 eV": 8.9}, "colour_CIELAB": {"L*": 81, "a*": -3, "b*": -1, "C*": 4}, "sunlight_absorbed_by_an_opaque_piece_percent": 43, "daylight_through_a_10_nm_film_percent": 14, "width_of_hyperbolic_range_eV": 0.0, "absorption_of_a_small_sphere_in_water_um2_per_um3": {"400 to 700 nm": 11, "700 to 1350 nm": 3.7}, "mean_interband_ε2_from_800_to_2500_nm": 30}, "structure": {"cell": {"a": 5.681, "c": 3.997}, "sites": [["Zr", "1a", 0, 0, 0], ["Pd", "2f", 0, 0.5, 0], ["Pd", "4k", 0.2456, 0.2456, 0.5], ["Sb", "1c", 0.5, 0.5, 0]], "relaxed_in": "r²SCAN", "starting_structure": "a calculated one from the Alexandria database"}, "ground_state": {"method": "r²SCAN", "program": "dft", "energy_above_hull_meV_per_atom": 50, "magnetic_order": "none"}, "notes_on_the_results": {"notes": ["The free electrons' plasma energy is 3.39 eV (3.6 across c and 3.0 along c). The plasmon is given for light polarised across c, where the crystal conducts best. That polarisation's ε₁ first rises through zero at 0.62 eV, but with an ε₂ of 26 that is too damped to count as a plasmon. That polarisation has no plasmon up to 24 eV.", "Up to 8 eV, the mean ε₂ of the transitions between bands has local peaks of 35 at 1.3 eV and 31 at 2.3 eV. For light polarised across c, the ε₂ of the transitions between bands is already over 1 at 0.3 eV, the lowest energy that is looked at, so no onset is given.", "At 633 nm, depending on the polarisation, it reflects 57% across c and 49% along c, a contrast of 9 points by the unrounded values.", "The absorption of a small sphere of it in water has no strong, clear peak between 0.5 and 5 eV, but rises to 59 μm² per μm³ by 5 eV. The sphere's plasmon needs ε₁ near −3.5 and a small ε₂.", "From 0.41 eV to 0.62 eV, ε₁ is negative for one polarisation and positive for another, and that is the widest of several such stretches. But to count as hyperbolic it has to be larger in size than ε₂ in both, and no such range is 0.05 eV wide. Within that stretch it comes nearest at 0.53 eV, where ε is −13 + 29i across c and 17 + 37i along c."]}, "run_times": {"this_property": ["r²SCAN single point with independent-particle optics (8 atoms, 448 k-points, 112-point k-mesh for the optics, 144 bands, k·p interpolation between the k-points): 86 s on 4 vCPUs (AMD EPYC)."]}}